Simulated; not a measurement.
{"formula": "CaMg7", "space_group": "P-6m2", "property": "optical response and colour of a metal", "method": {"name": "r²SCAN", "program": "dft", "known_error": "In our tests on 21 metals, its reflectance near 633 nm missed the measured one by 4 percentage points in the median, but by 19 to 28 in copper, TiN and AuAl₂, and in an earlier test by 38 in VN."}, "notes": ["The spectrum is that of independent particles, without local fields or spin–orbit coupling. The free electrons' damping isn't calculated, but taken as 0.1 eV. The transitions between bands are smeared by 0.1 eV, and their lifetimes, which would smooth peaks and dips, are left out.", "A reflectance is a flat surface's at normal incidence, and the colour is that of its mirror reflection in daylight. They and ε are means over polarisations. The film is free-standing and has that mean ε, and the sunlight is AM1.5G. The sphere is far smaller than the wavelength, and a value for a range is a mean over photon energy.", "The lowest plasmon is taken as the first energy at which ε₁ rises through zero with an ε₂ under 2, or under 5 if that zero is sharp. The strongest peak of energy loss can lie far higher. Over 8 eV ε₁ often grazes zero, so the plasmon can be many eV wide, and another zero could have counted. Its energy hasn't been tested against measurement."], "values": {"unscreened_plasma_energy_of_free_electrons_eV": 5.01, "least_unscreened_plasma_energy_over_polarisations_eV": 4.42, "polarisation_of_plasmon_and_onset": "across c", "lowest_plasmon_eV": 10.51, "interband_onset_eV": null, "reflectance_percent": {"450 nm": 84, "550 nm": 89, "633 nm": 90, "650 nm": 90}, "permittivity_at_633_nm": {"ε1": -24, "ε2": 7.2}, "interband_ε2": {"0.5 eV": 264, "0.75 eV": 92, "1 eV": 45, "1.25 eV": 28, "1.5 eV": 16, "2 eV": 6.4, "3 eV": 3.0, "5 eV": 1.2}, "plasmonic_quality_−ε1/ε2_at_633_nm": 3.3, "colour_CIELAB": {"L*": 96, "a*": -1, "b*": 3, "C*": 3}, "sunlight_absorbed_by_an_opaque_piece_percent": 12, "daylight_through_a_10_nm_film_percent": 35, "width_of_hyperbolic_range_eV": 0.0, "absorption_of_a_small_sphere_in_water_um2_per_um3": {"400 to 700 nm": 11, "700 to 1350 nm": 1.3}, "mean_interband_ε2_from_800_to_2500_nm": 69}, "structure": {"cell": {"a": 6.636, "c": 5.211}, "sites": [["Ca", "1a", 0, 0, 0], ["Mg", "1d", "1/3", "2/3", 0.5], ["Mg", "3j", 0.5037, 0.4963, 0], ["Mg", "3k", 0.8278, 0.1722, 0.5]], "relaxed_in": "r²SCAN", "starting_structure": "a calculated one from the Alexandria database"}, "ground_state": {"method": "r²SCAN", "program": "dft", "energy_above_hull_meV_per_atom": 66, "magnetic_order": "none"}, "notes_on_the_results": {"notes": ["The free electrons' plasma energy is 5.01 eV (5.3 across c and 4.4 along c). The plasmon is given for light polarised across c, where the crystal conducts best. With the transitions between bands, the lowest plasmon lies at 10.51 eV, where that polarisation's ε₁ rises through zero and ε₂, with the free electrons' part, is 0.09.", "For light polarised across c, the ε₂ of the transitions between bands is already over 1 at 0.3 eV, the lowest energy that is looked at, so no onset is given. A clear window, in which it stays under 1 just above the plasmon, is looked for only where the plasmon lies under 5 eV.", "The absorption of a small sphere of it in water has no strong, clear peak between 0.5 and 5 eV, but rises to 426 μm² per μm³ by 5 eV. The sphere's plasmon needs ε₁ near −3.5 and a small ε₂."]}, "run_times": {"this_property": ["r²SCAN single point with independent-particle optics (8 atoms, 441 k-points, 106 bands, k·p interpolation between the k-points): 51 s on 4 vCPUs (AMD EPYC)."]}}